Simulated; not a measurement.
{"material": "amorphous SiO₂/largely crystalline HfO₂ with an oxide layer of 75% P and 25% Nd", "family": "dipole layers between amorphous silica and largely crystalline hafnia", "design": {"dopant": "P", "codopant": "Nd", "share": 25}, "added_cations_1e14_per_cm2": {"Nd": 1.81, "P": 5.44}, "method": "Learned potentials made this structure. NEP89 quenched the two films, and PET-MAD relaxed them, and then, with every mass set to 25 u, melted the middle of the stack at 5000 K, held it at 3200 K for 4.5 ps, cooled it to 1400 K in 9 ps and then to 100 K, and relaxed it. r²SCAN in our DFT code at 500 eV (PAW, Γ point, dipole correction) then relaxed it for up to 12 steps, towards 0.12 eV/Å. Atoms tagged 0 stayed where the potentials put them, and those tagged 2 moved as one body. The undoped stacks' and crystalline oxides' values were calculated beforehand in our DFT code, with the same PAW files. A threshold shift is the vacuum step of a blank, which is the same stack with a layer of HfO₂, less this stack's. The learned potential is poor for open 4f shells, so it melted La in place of Nd, and only the DFT relaxation tells the two apart. There Nd is trivalent, with its 4f electrons held in the core, so their levels are left out of the gap. In trials with P alone, no chain of bonds joined the silica to the hafnia in 3 of 16 cells. The shift of such a cell is that of two separate faces with the oxide between them, and not of a bonded gate stack.", "check_against_measurements": "This method missed its check: for six elements, differences between mean shifts were 0.32 V off, where 0.25 was allowed and predicting no change gives 0.44. That supports a large change's direction, and not its size. The other quantities are unchecked. No measured shift was compared for Nd. No measured shift was compared for P.", "limits": "There is no silicon channel, gate metal or fixed charge, and the layer was put at the interface by hand. The potentials have no explicit long-range electrostatics. PET-MAD's energies favour large dipoles more than r²SCAN's do, so it probably exaggerates differences between layers. The slab's free faces can set its gap. The melt's height is fixed by an assumed volume for each oxide, which the added thickness mostly repeats.", "note": "This is one small glass. Its step scatters from glass to glass by 0.6 to 1.2 V, depending on the layer, so only the mean of many is a prediction. A state's shares are as our DFT code divides it among the atoms, and another division would give other shares.", "caution": "Some of these results are doubtful; see the notes after them.", "zero_of_the_shifts": "The blank only adds HfO₂ to HfO₂, which should shift nothing, yet its vacuum step lies 0.26 ± 0.05 V from that of the stack with no layer, for an unknown cause. So the zero of these shifts is unsure by about that much, and those from the blank were mostly more negative than the measured ones.", "threshold_shift_of_all_cells_V": {"mean": -0.706, "standard_error": 0.099, "cells": 126, "mean_from_the_stack_with_no_layer": -0.432}, "r2SCAN": {"vacuum_step_hafnia_less_silica_eV": -0.71, "slab_gap_eV": 4.469, "highest_filled_state_shares": {"O": 0.96, "Si": 0.0, "Hf": 0.04, "P": 0.0, "Nd": 0.0}, "lowest_empty_state_shares": {"O": 0.4, "Si": 0.0, "Hf": 0.6, "P": 0.0, "Nd": 0.0}, "threshold_shift_V": -1.151, "largest_force_left_eV_per_angstrom": 0.058, "dopants": {"Nd": {"effective_coordination_number": 4.83, "oxygen_bond_angstrom": 2.352, "share_of_its_oxygens_on_Si": 0.11, "share_of_its_oxygens_on_Hf": 0.33}, "P": {"effective_coordination_number": 3.92, "oxygen_bond_angstrom": 1.539, "share_of_its_oxygens_on_Si": 0.14, "share_of_its_oxygens_on_Hf": 0.55}}, "Si_O_Si_bridges": 46, "oxygens_on_one_Si": 4, "O_O_bonds": 0}, "structure_from_the_learned_potentials": {"cell_angstrom": [10.5, 10.5, 30.0], "elements": "O O O O Si O Si O O O O O Si O O Si Si Si O Si Si O O O Si O Si O O Si O O O Si O O O O O Si Si O O Si O O O O O Si Si O O O O O O Si Si O Si O O O Si Si O O Si O O Si O Hf Hf O O O O O O O O O O O O Hf O O Hf Hf O O O Hf Hf O O Hf O Hf Hf O Hf Hf Hf Hf O O Hf O Hf O O O O O O O O O O Hf O O O O Hf Hf Hf Hf O O O O Hf O Hf O O Hf O O P O O O P O O O O O O P O O O P O O O Nd P O O P O Nd", "tags": "01001111001000010100011011110001001000001110110010001011111100011010110121211222221112211222122211121112112111222212111121112122211212222221211111111111111111111111111111", "positions_angstrom": [[7.958, 3.794, 7.575], [6.076, 8.514, 10.005], [5.118, 6.359, 5.275], [9.864, 5.05, 6.024], [2.886, 9.742, 9.438], [0.773, 2.821, 9.689], [3.302, 4.588, 10.944], [6.549, 9.975, 12.097], [9.252, 0.925, 7.726], [0.346, 1.408, 5.593], [4.68, 4.05, 11.583], [6.62, 9.999, 7.589], [1.799, 3.466, 8.537], [5.679, 4.941, 7.364], [5.818, 0.955, 5.416], [0.027, 7.558, 12.204], [1.825, 1.175, 6.271], [6.012, 8.48, 11.642], [1.164, 7.209, 6.482], [4.845, 2.131, 5.967], [5.746, 4.946, 5.731], [6.361, 3.647, 9.629], [6.494, 2.15, 11.742], [1.703, 10.051, 6.276], [0.942, 1.301, 10.253], [4.552, 8.013, 12.246], [8.018, 6.192, 11.645], [7.278, 4.75, 11.807], [5.318, 7.782, 7.605], [0.31, 5.913, 7.056], [3.46, 8.271, 5.93], [2.056, 4.189, 11.99], [8.858, 8.914, 8.755], [5.643, 9.071, 8.538], [2.772, 8.887, 10.769], [2.117, 8.838, 8.355], [7.311, 4.863, 5.266], [4.976, 3.59, 5.215], [1.847, 2.175, 7.559], [2.095, 8.552, 6.757], [9.355, 7.473, 9.365], [9.927, 8.619, 13.236], [7.801, 0.561, 10.024], [9.296, 1.217, 6.097], [9.499, 6.225, 12.344], [3.064, 3.925, 9.474], [4.357, 10.012, 8.856], [9.771, 6.56, 8.081], [8.195, 6.566, 10.067], [6.4, 3.652, 8.048], [5.002, 7.804, 6.005], [8.697, 2.614, 5.521], [10.429, 7.806, 10.556], [8.28, 0.032, 5.547], [10.351, 0.213, 9.841], [8.694, 1.077, 12.51], [3.31, 6.194, 10.837], [8.986, 0.01, 9.029], [7.36, 0.793, 11.574], [1.665, 7.342, 12.478], [6.719, 10.214, 5.952], [3.318, 1.574, 5.693], [5.481, 2.404, 7.477], [0.831, 1.247, 11.87], [10.134, 1.679, 12.839], [8.514, 4.124, 6.079], [2.367, 0.724, 9.787], [6.064, 8.851, 5.327], [6.221, 3.662, 11.222], [7.072, 7.395, 12.246], [1.253, 4.799, 7.788], [3.059, 7.589, 11.651], [6.309, 2.386, 22.962], [3.362, 9.472, 20.759], [7.774, 2.383, 24.354], [8.353, 6.869, 16.031], [3.666, 6.415, 18.812], [1.056, 5.886, 22.965], [1.056, 9.39, 22.961], [1.059, 2.389, 22.971], [9.032, 9.399, 22.764], [3.82, 7.64, 24.72], [10.272, 9.186, 18.889], [2.354, 0.51, 15.218], [6.698, 4.83, 15.117], [6.626, 4.131, 24.784], [3.783, 9.4, 22.765], [2.863, 1.242, 17.371], [9.721, 0.656, 21.061], [3.818, 4.138, 24.731], [5.196, 7.634, 23.255], [7.778, 5.883, 24.353], [4.383, 5.901, 16.495], [1.381, 7.638, 24.773], [9.034, 2.387, 22.772], [5.19, 0.636, 23.254], [5.971, 0.56, 19.351], [2.068, 2.364, 18.846], [10.192, 5.592, 18.803], [10.44, 0.639, 23.256], [4.944, 0.715, 21.161], [6.494, 6.243, 16.753], [9.19, 9.24, 20.566], [6.631, 7.634, 24.78], [6.177, 7.922, 19.379], [0.882, 3.958, 19.198], [7.778, 9.387, 24.35], [6.199, 4.033, 19.405], [9.877, 2.722, 18.946], [7.955, 7.425, 20.236], [2.528, 5.886, 24.35], [6.306, 9.385, 22.965], [2.527, 2.387, 24.359], [9.066, 4.138, 24.727], [6.342, 5.966, 18.767], [1.374, 0.636, 24.783], [2.394, 4.287, 20.563], [7.828, 4.456, 20.522], [2.328, 7.779, 20.808], [10.319, 4.099, 21.1], [9.065, 0.635, 24.729], [10.25, 7.616, 21.21], [4.956, 4.043, 20.982], [9.222, 5.939, 20.571], [6.623, 0.636, 24.779], [1.995, 2.696, 13.929], [3.816, 0.639, 24.727], [1.378, 4.14, 24.785], [10.443, 7.639, 23.252], [8.923, 2.516, 20.6], [3.33, 6.135, 20.778], [10.442, 4.135, 23.259], [4.326, 1.619, 18.83], [9.033, 5.889, 22.768], [9.07, 7.64, 24.721], [3.786, 5.884, 22.768], [2.527, 9.39, 24.349], [3.783, 2.391, 22.773], [5.19, 4.132, 23.259], [1.087, 5.052, 14.218], [6.307, 5.882, 22.968], [3.376, 2.307, 20.547], [7.322, 9.698, 19.874], [7.062, 2.186, 19.832], [1.222, 3.932, 13.269], [10.061, 10.074, 16.568], [2.343, 0.629, 20.844], [4.976, 7.491, 21.08], [3.624, 5.331, 17.698], [10.326, 3.337, 12.854], [2.129, 4.952, 17.501], [6.624, 10.44, 15.114], [0.725, 7.915, 16.918], [0.032, 1.244, 14.376], [6.756, 0.792, 17.463], [0.478, 9.299, 17.52], [6.859, 2.346, 15.482], [1.34, 2.387, 16.336], [7.124, 4.076, 17.37], [6.162, 1.01, 16.076], [6.35, 8.098, 17.384], [1.826, 10.072, 17.787], [8.961, 3.788, 15.677], [10.393, 5.765, 16.347], [7.468, 3.754, 15.88], [4.386, 4.103, 18.22], [4.674, 9.404, 19.221], [1.415, 1.642, 15.013], [4.661, 1.254, 16.193], [8.596, 9.043, 15.107]]}, "structure_after_r2SCAN": {"cell_angstrom": [10.5, 10.5, 30.0], "elements": "O O O O Si O Si O O O O O Si O O Si Si Si O Si Si O O O Si O Si O O Si O O O Si O O O O O Si Si O O Si O O O O O Si Si O O O O O O Si Si O Si O O O Si Si O O Si O O Si O Hf Hf O O O O O O O O O O O O Hf O O Hf Hf O O O Hf Hf O O Hf O Hf Hf O Hf Hf Hf Hf O O Hf O Hf O O O O O O O O O O Hf O O O O Hf Hf Hf Hf O O O O Hf O Hf O O Hf O O P O O O P O O O O O O P O O O P O O O Nd P O O P O Nd", "tags": "01001111001000010100011011110001001000001110110010001011111100011010110121211222221112211222122211121112112111222212111121112122211212222221211111111111111111111111111111", "positions_angstrom": [[7.958, 3.794, 7.575], [6.107, 8.523, 9.992], [5.118, 6.359, 5.275], [9.864, 5.05, 6.024], [2.892, 9.747, 9.434], [0.788, 2.821, 9.686], [3.385, 4.625, 10.85], [6.587, 10.024, 12.04], [9.252, 0.925, 7.726], [0.346, 1.408, 5.593], [4.73, 4.071, 11.538], [6.62, 9.999, 7.589], [1.799, 3.466, 8.537], [5.679, 4.941, 7.364], [5.818, 0.955, 5.416], [0.094, 7.545, 12.169], [1.825, 1.175, 6.271], [6.069, 8.52, 11.634], [1.164, 7.209, 6.482], [4.845, 2.131, 5.967], [5.746, 4.946, 5.731], [6.396, 3.636, 9.624], [6.592, 2.188, 11.766], [1.703, 10.051, 6.276], [0.986, 1.291, 10.218], [4.606, 8.036, 12.221], [8.063, 6.218, 11.638], [7.31, 4.79, 11.786], [5.318, 7.782, 7.605], [0.31, 5.913, 7.056], [3.46, 8.271, 5.93], [2.114, 4.202, 11.828], [8.858, 8.914, 8.755], [5.643, 9.071, 8.538], [2.792, 8.915, 10.774], [2.117, 8.838, 8.355], [7.311, 4.863, 5.266], [4.976, 3.59, 5.215], [1.847, 2.175, 7.559], [2.095, 8.552, 6.757], [9.373, 7.482, 9.362], [10.022, 8.6, 13.216], [7.887, 0.607, 10.04], [9.296, 1.217, 6.097], [9.556, 6.224, 12.302], [3.108, 3.942, 9.396], [4.357, 10.012, 8.856], [9.771, 6.56, 8.081], [8.214, 6.586, 10.059], [6.4, 3.652, 8.048], [5.002, 7.804, 6.005], [8.697, 2.614, 5.521], [10.475, 7.809, 10.523], [8.28, 0.032, 5.547], [10.427, 0.184, 9.777], [8.815, 1.103, 12.502], [3.404, 6.233, 10.753], [9.021, 0.007, 9.034], [7.453, 0.826, 11.599], [1.73, 7.304, 12.422], [6.719, 10.214, 5.952], [3.318, 1.574, 5.693], [5.481, 2.404, 7.477], [0.927, 1.187, 11.823], [10.28, 1.634, 12.844], [8.514, 4.124, 6.079], [2.412, 0.749, 9.733], [6.064, 8.851, 5.327], [6.28, 3.679, 11.22], [7.128, 7.43, 12.237], [1.253, 4.799, 7.788], [3.124, 7.6, 11.619], [6.974, 2.025, 22.68], [4.03, 9.119, 20.482], [8.439, 2.023, 24.072], [8.951, 6.528, 15.842], [4.322, 6.126, 18.533], [1.721, 5.526, 22.683], [1.721, 9.03, 22.679], [1.724, 2.029, 22.689], [9.697, 9.039, 22.482], [4.485, 7.279, 24.438], [10.988, 8.876, 18.664], [2.771, 0.47, 14.888], [7.346, 4.487, 14.839], [7.291, 3.771, 24.502], [4.448, 9.04, 22.483], [3.441, 1.022, 17.056], [10.349, 0.3, 20.784], [4.483, 3.777, 24.449], [5.861, 7.274, 22.973], [8.443, 5.522, 24.071], [4.972, 5.541, 16.214], [2.046, 7.278, 24.491], [9.699, 2.026, 22.49], [5.855, 0.276, 22.972], [6.599, 0.213, 19.042], [2.703, 2.04, 18.611], [10.788, 5.24, 18.554], [11.105, 0.278, 22.974], [5.613, 0.352, 20.863], [7.074, 5.875, 16.463], [9.826, 8.892, 20.29], [7.296, 7.273, 24.498], [6.819, 7.581, 19.078], [1.501, 3.62, 18.947], [8.444, 9.027, 24.068], [6.845, 3.686, 19.133], [10.516, 2.359, 18.689], [8.577, 7.087, 19.987], [3.193, 5.526, 24.068], [6.97, 9.025, 22.683], [3.192, 2.027, 24.077], [9.731, 3.777, 24.445], [6.994, 5.628, 18.468], [2.039, 0.276, 24.501], [3.029, 3.964, 20.3], [8.449, 4.103, 20.249], [2.997, 7.426, 20.564], [10.951, 3.745, 20.824], [9.73, 0.275, 24.447], [10.888, 7.263, 20.922], [5.599, 3.677, 20.704], [9.833, 5.597, 20.324], [7.288, 0.276, 24.497], [2.236, 2.686, 13.756], [4.481, 0.278, 24.445], [2.043, 3.78, 24.503], [11.108, 7.278, 22.97], [9.551, 2.153, 20.325], [3.99, 5.785, 20.506], [11.107, 3.775, 22.977], [4.939, 1.252, 18.518], [9.698, 5.528, 22.486], [9.735, 7.28, 24.439], [4.451, 5.523, 22.486], [3.192, 9.03, 24.067], [4.448, 2.03, 22.491], [5.855, 3.772, 22.977], [1.34, 5.026, 14.088], [6.972, 5.521, 22.686], [4.024, 1.962, 20.272], [7.996, 9.348, 19.466], [7.699, 1.832, 19.514], [1.394, 3.89, 13.151], [10.612, 9.794, 16.385], [3.014, 0.276, 20.581], [5.648, 7.146, 20.791], [4.23, 5.017, 17.448], [10.488, 3.294, 12.809], [2.727, 4.675, 17.276], [7.058, 10.136, 14.779], [1.349, 7.652, 16.645], [0.34, 1.186, 14.324], [7.302, 0.432, 17.108], [1.104, 9.027, 17.257], [7.538, 2.006, 15.167], [1.816, 2.243, 16.203], [7.662, 3.686, 17.092], [6.702, 0.741, 15.738], [6.986, 7.765, 17.041], [2.453, 9.821, 17.438], [9.596, 3.501, 15.517], [10.966, 5.549, 16.227], [8.105, 3.419, 15.625], [4.974, 3.785, 17.987], [5.328, 9.043, 18.929], [1.775, 1.572, 14.842], [5.228, 1.102, 15.851], [8.922, 8.765, 15.235]]}, "notes_on_the_results": {"known_limit": "Where our DFT code holds a lanthanide's 4f shell in the core, it uses pslibrary's PAW files with an added f projector. That projector was set by agreement with VASP, so a repeat in VASP isn't wholly independent. "}, "run_times": ["melt and quench of 2 cells with the learned potential PET-MAD, 64 runs (170 atoms): 2,519 to 5,143 s each on 4 vCPUs (AMD EPYC, Intel Xeon).", "r²SCAN relaxation in our DFT code, 127 runs (170 atoms): 147 to 1,183 s each on 16 vCPUs (AMD EPYC, Intel Xeon).", "HSE06 single point in our DFT code, 4 runs (170 atoms): 701 to 963 s each on 16 vCPUs (Intel Xeon).", "r²SCAN relaxation in our DFT code (170 atoms): 905 s on 16 vCPUs (Intel Xeon)."]}